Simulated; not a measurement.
{"formula": "NaAgMnBr4", "space_group": "Imma", "property": "orbital make-up of the electronic states", "method": {"name": "r²SCAN+U+rVV10 (U = 1.7 eV on Mn), with Löwdin's projections of the states", "program": "our DFT code", "known_error": "In our tests on eleven compounds of Cr to Ni, VASP's U, which acts on other orbitals than our DFT code's, gave the d states 1 to 9 points more of the valence edge, in one made the lowest empty state another band's, and moved the d states' centre up by up to 0.4 eV and the anion's p down by up to 0.6 in the five where those were compared, while another choice of orbitals often changes a share by 10 to 60% of itself."}, "notes": ["Our DFT code projects the states on free atoms' orbitals, made orthogonal by Löwdin's method, and our own script averages over energy, so counts and shares are approximate.", "A shell's centre is the mean energy of the middle 80% of its filled states, over all its element's atoms, and its marks are the means around their 10% and 90% points. Its count includes its share of the bonds, so a formally empty shell has one too.", "Energies are from the valence-band top, and states are counted down to −12 eV, or −17 for Br 4p. A shell may have gaps between its marks, so its centre is a mean and needn't be a level. Weight in a distant band can pull a mark far out, and the centre too.", "The U lowers the filled states of the shell that it acts on and raises the empty ones, so these figures depend on its size.", "The shares of the highest filled and the lowest empty state are means over any states that are degenerate with them. Those within 0.3 eV can differ, since a flatter band nearby can outweigh that state.", "These states are calculated without spin–orbit coupling, which would split Br 4p.", "The remaining notes are on the crystal's structure and ground state.", "In our tests on five chlorides and bromides, the gap in r²SCAN with a U was up to 1.5 eV too narrow.", "r²SCAN+U+rVV10 can choose the wrong magnetic order, or give one to a crystal that really has none."], "caution": "Some of these results are doubtful; see the notes after them.", "structure": {"cell": {"a": 8.194, "b": 8.202, "c": 11.54}, "sites": [["Na", "4c", 0.25, 0.25, 0.25], ["Ag", "4a", 0, 0, 0], ["Mn", "4e", 0, 0.25, 0.6263], ["Br", "8h", 0, -0.0007, 0.7529], ["Br", "8i", 0.2457, 0.25, 0.9979]], "relaxed_in": "r²SCAN+U+rVV10 (U = 1.7 eV on Mn)", "starting_structure": "a calculated one from the Alexandria database"}, "values": {"filled_shells": {"Ag 4d": {"electrons_per_atom": 9.9, "centre_eV": -1.98, "lower_mark_eV": -3.3, "upper_mark_eV": -0.5}, "Mn 3d": {"electrons_per_atom": 5.2, "centre_eV": -3.56, "lower_mark_eV": -4.4, "upper_mark_eV": -1.5}, "Br 4p": {"electrons_per_atom": 5.6, "centre_eV": -2.3, "lower_mark_eV": -4.0, "upper_mark_eV": -0.7}}, "shares_within_0.3_eV_of_the_valence_band_top_percent": {"Br 4p": 58, "Ag 4d": 37, "Mn 3d": 4, "the rest": 1}, "shares_within_0.3_eV_of_the_conduction_band_bottom_percent": {"Mn 3d": 5, "Br 4p": 5, "the rest": 89}, "shares_of_the_highest_filled_state_percent": {"Br 4p": 64, "Ag 4d": 34, "Mn 3d": 2}, "shares_of_the_lowest_empty_state_percent": {"Br 4p": 2, "Mn 3d": 2, "the rest": 95}}, "ground_state": {"method": "r²SCAN+U+rVV10", "program": "our DFT code", "energy_above_hull_meV_per_atom": 49, "magnetic_order": "antiferromagnetic"}, "notes_on_the_results": {"notes": ["The rest of the states lies in shells that aren't named, such as most elements' outer s, or in no orbital, as between the atoms. At the conduction-band bottom it is so large that the named shells are a poor description. Most metals' empty p shells aren't projected on, so their neighbours' counts and shares take in part of that weight."]}, "run_times": {"this_property": ["Our DFT code, r²SCAN+U+rVV10 single point with density of states (28 atoms, 3×3×3 k-mesh, 245-point k-mesh for the density of states, spin-polarised): 4.8 min on 16 vCPUs (Intel Xeon)."]}}